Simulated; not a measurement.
{"formula": "Zn4BeS5", "space_group": "I-4m2", "property": "point defect", "of": {"defect": "S on Zn's site", "site": ["Zn", "4e", 0, 0, 0.4057]}, "method": {"name": "HSE06 supercell at one k-point, with the atoms held where r²SCAN left them after a search in PBEsol, and corrected for its size", "program": "VASP 6.6.1, with our DFT code for the band gap and the permittivities, and pydefect 0.10.1 for the correction", "known_error": "This sort of defect wasn't checked systematically, but donors' levels deeper than 0.1 eV were 0.3 eV from measured ones on average, and anion vacancies' 0.5 eV."}, "notes": ["Only the nearest neighbours are listed, so longer bonds may be left out.", "The remaining notes are on the crystal's structure and ground state.", "The gap in r²SCAN is typically 20 to 30% too narrow, by our tests."], "caution": "Some of these results are doubtful; see the notes after them.", "structure": {"cell": {"a": 3.726, "c": 26.625}, "sites": [["Zn", "4e", 0, 0, 0.1981], ["Zn", "4e", 0, 0, 0.4057], ["Be", "2a", 0, 0, 0], ["S", "2c", 0, 0.5, 0.25], ["S", "4f", 0, 0.5, 0.042], ["S", "4f", 0, 0.5, 0.6462]], "relaxed_in": "r²SCAN", "starting_structure": "a calculated one, made by putting other elements into a structure from the Materials Project or the Crystallography Open Database and relaxing it with the learned potential PET-OMat"}, "values": {"host_band_gap_eV": 3.75, "stable_charges": [2, 1, 0, -1, -2], "transition_levels": [{"charges": "+2/+1", "above_valence_band_eV": 0.13, "below_conduction_band_eV": 3.62}, {"charges": "+1/0", "above_valence_band_eV": 0.61, "below_conduction_band_eV": 3.14}, {"charges": "0/-1", "above_valence_band_eV": 1.88, "below_conduction_band_eV": 1.87}, {"charges": "-1/-2", "above_valence_band_eV": 1.98, "below_conduction_band_eV": 1.78}]}, "ground_state": {"method": "r²SCAN", "program": "our DFT code", "energy_above_hull_meV_per_atom": 22, "magnetic_order": "none"}, "notes_on_the_results": {"notes": ["Charges from +4 to −2 were calculated, in a supercell of 90 atoms whose images lie 11.2 Å apart. There, at one mean-value k-point, away from Γ, VASP relaxed 24 defect structures with PBEsol, and then, with r²SCAN, the best at each charge that the defect held. A relaxation stops, often at its first step in the second functional, once it is predicted to gain under 4 meV more in the first or 8 meV in the second, and that gain is counted. One that runs out of steps may have up to 50 meV left. The size correction (after Kumagai and Oba) uses a static permittivity of 8.2 to 8.5 by axis. Of two sites it is on the one that is lowest at a charge of +4, by 0.05 eV in PBEsol. Its other charges were started only there, and on another site its levels may differ.", "VASP then ran HSE06 on five of the defect's structures and on the perfect cell, with the atoms held. Those are the states that were stable in r²SCAN or might become so, and the hybrid hasn't tested any other charge. The valence-band top is the perfect cell's highest level, moved by r²SCAN's step from its k-point to the true top, and the gap of 3.8 eV is HSE06's by our DFT code.", "As the Fermi level rises through the gap, the defect's charge goes from +2 to +1, then 0, then −1, then −2. (+2/+1) lies 0.13 eV above the valence-band top and 3.62 eV below the conduction-band bottom. (+1/0) lies 0.61 eV above the valence-band top and 3.14 eV below the conduction-band bottom. (0/−1) lies 1.88 eV above the valence-band top and 1.87 eV below the conduction-band bottom. (−1/−2) lies 1.98 eV above the valence-band top and 1.78 eV below the conduction-band bottom.", "Counting from the valence-band top, the study from r²SCAN's energies, in the same gap, has (+2/+1) at 0.19 eV; (+1/0) at 0.77 eV; (0/−1) at 1.85 eV; (−1/−2) at 2.10 eV.", "At a charge of +2, it has 3 S at 2.10 to 2.42 Å, where Zn had 4 S at 2.32 Å (of which 1 S is now 2.59 Å away). At a charge of +1, with one unpaired electron and 78% of the atoms' spin on two S, it has 3 S at 2.24 to 2.53 Å, where Zn had 4 S at 2.32 Å (of which 1 S is now 2.86 Å away), and lies 0.5 Å off the site. At a charge of 0, it has 3 S at 2.25 to 2.47 Å, where Zn had 4 S at 2.32 Å (of which 1 S is now 3.13 Å away), and lies 0.8 Å off the site. At a charge of −1, with one unpaired electron and 77% of the atoms' spin on two S, it has 1 Be at 2.09 Å and 1 S at 2.10 Å, where Zn had 4 S at 2.32 Å (of which 3 S are now 2.63 to 3.17 Å away), and lies 1.1 Å off the site, and one Be atom has moved 0.7 Å towards the defect's site. At a charge of −2, it has 1 Be at 2.06 Å, 1 S at 2.08 Å and 1 Zn at 2.45 Å, where Zn had 4 S at 2.32 Å (of which 3 S are now 2.90 to 3.45 Å away), and lies 1.7 Å off the site, and one S atom has moved 1.0 Å away from the defect's site.", "That near the valence-band top, and at so high a charge, (+2/+1) may not lie in the gap at all, given the error of the correction for the cell's size.", "The charge −1 is stable by only 0.05 eV, which is within this method's error, so it may not be stable at all. HSE06 often makes so wide a gap too narrow, by a few tenths of an eV or, in the widest, by over 2 eV, so levels may lie further from one edge or both than is given, and one just inside the true gap may be missed."]}, "run_times": {"this_property": ["Our DFT code, r²SCAN single point (10 atoms, 49 k-points): 4 s on 4 vCPUs (Intel Xeon 6975P-C).", "Our DFT code, HSE06 single point with band energies (10 atoms, 25 k-points, bands at 3 k-points): 27 s on 16 vCPUs (AMD EPYC).", "Our DFT code, r²SCAN single point with band energies (10 atoms, 144 k-points, bands at 4 k-points): 11 s on 4 vCPUs (AMD EPYC).", "Our DFT code, r²SCAN DFPT Γ-point phonons, permittivity and Born charges with their ground state (10 atoms, 49 k-points, further k-points of its own for the field's response): 24 s on 16 vCPUs (AMD EPYC).", "pydefect, finite-size charge corrections, 27 runs: 2 to 4 s each on 4 vCPUs (AMD EPYC), summing to 75 s.", "Its runs, timed or not, include those on the perfect crystal, and the semilocal search for the defect's structures."]}}